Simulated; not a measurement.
{"formula": "Cu2ZnIn2S5", "space_group": "Cm", "property": "refractive index and optical absorption", "method": {"name": "r²SCAN by independent particles, moved to HSE06's gap, without excitons, local fields, phonons or spin–orbit coupling", "program": "dft", "known_error": "In our tests on 54 crystals with direct gaps over 1.2 eV, it missed the refractive index measured below the gap by 3% on average, while Abbe numbers were about a quarter too high, and absorption near the edge was often only half the measured."}, "notes": ["The onsets share the error of HSE06's gap. In our tests on 80 compounds of Cu or Ag, HSE06 missed the measured gap by 0.35 eV on average, and was usually too narrow.", "The remaining notes are on the crystal's structure and ground state.", "r²SCAN puts Cu's and Ag's filled d levels too high, so such a compound's gap is typically 0.6 to 1.1 eV too narrow, and can close."], "caution": "Some of these results are doubtful; see the notes after them.", "values": {"refractive_index_at_long_wavelengths": 2.63, "electronic_permittivity": 6.89, "refractive_index_at_589_nm": 2.76, "refractive_index_at_589_nm_by_polarisation": {"along b": 2.65, "at 46° from a": 2.8, "at 31° from c": 2.83}, "birefringence_at_long_wavelengths": 0.09, "birefringence_at_589_nm": 0.183, "abbe_number": null, "onset_of_direct_absorption_at_1_per_μm_eV": 1.26, "onset_above_band_gap_eV": 0.1, "onset_of_direct_absorption_at_10_per_μm_eV": 2.57, "direct_absorption_at_589_nm_per_μm": 6.3, "efficiency_of_an_ideal_solar_cell_0.5_μm_thick_by_direct_absorption_percent": 29.8}, "structure": {"cell": {"a": 20.263, "b": 3.91, "c": 5.477, "beta": 105.68}, "sites": [["Cu", "2a", 0, 0, 0], ["Cu", "2a", 0.1998, 0, 0.2017], ["Zn", "2a", 0.4062, 0, 0.4154], ["In", "2a", 0.5965, 0, 0.6031], ["In", "2a", 0.8025, 0, 0.8183], ["S", "2a", 0.1005, 0, 0.3269], ["S", "2a", 0.3004, 0, 0.5311], ["S", "2a", 0.4963, 0, 0.7749], ["S", "2a", 0.7001, 0, 0.98], ["S", "2a", 0.9073, 0, 0.1755]], "relaxed_in": "r²SCAN", "starting_structure": "a calculated one from the Materials Project"}, "ground_state": {"method": "r²SCAN", "program": "dft", "energy_above_hull_meV_per_atom": 12, "magnetic_order": "none"}, "notes_on_the_results": {"notes": ["Every transition is moved up by 0.84 eV, which makes the least direct gap 1.16 eV, as in HSE06. That is also its band gap.", "The transition across r²SCAN's least direct gap, at Γ, is weak: its Kane energy 2|p|²/m is 0.68 eV, as a mean over polarisations. The first transition at that point whose mean Kane energy is 1 eV or more lies 0.27 eV higher.", "Some polarisation reaches 1 per μm at 1.17 eV, and at 1.45 eV all of them do, a spread of 0.29 eV. The first polarisation lies along b and the last nearly perpendicular to the bc plane, 90° apart.", "Up to 8 eV, the mean ε₂, smoothed, has peaks of 3.9 at 3.2 eV, 7.8 at 5.8 eV and 8.6 at 7.3 eV.", "Light of 589 nm lies above the direct gap, so the index there is the real part of a complex one, which we haven't tested and which can change fast with the wavelength. The mean index rises by 0.0624 from 656 to 486 nm, for an Abbe number of 28.2, which doesn't count, since the crystal absorbs at or near those wavelengths.", "Sunlight (AM1.5G) offers 41.9 mA/cm² above the band gap of 1.16 eV, of which a film 500 nm thick on a mirror, with no reflection at its front, absorbs 37.5. With only the radiative loss of a perfect absorber with that gap, a film's efficiency would be 29.8%. That is as uncertain as the absorption near the edge.", "The shift exceeds the gap that it corrects, so the strength of the absorption near the edge is uncertain."]}, "run_times": {"this_property": ["HSE06 single point (10 atoms, 100 k-points): 23 s on 16 vCPUs (AMD EPYC).", "r²SCAN single point with independent-particle optics, 2 runs (10 atoms, 160 k-points): 31 s (1 k-point for the optics, 13 empty bands) and 9.3 min (41 empty bands) on 4 vCPUs (AMD EPYC).", "Together these used 45 vCPU-minutes."]}}